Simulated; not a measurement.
{"formula": "HfF4", "space_group": "C2/c", "property": "electronic permittivity and Born charges", "method": {"name": "HSE06 perturbation theory, with the ions held, on the structure from r²SCAN", "program": "dft", "known_error": "In our tests of HSE06 on 19 crystals without moments, the electronic permittivity was typically 2% from the measured one, and at worst 35% too low."}, "notes": ["The indices and the reflectance, at normal incidence, hold well below the gap and above the vibrations, and the polarisability is by Clausius and Mossotti's relation. A single permittivity is a mean over directions, and the single index and the reflectance follow from the mean electronic permittivity. The principal indices are listed lowest first, and the birefringence is their spread.", "Tensors have x along a and y in the plane of a and b, and a Born tensor is that of the atom at its site's listed position, with a row for each direction of the field. An element's sites are numbered in the structure's order.", "The structure's stability wasn't tested in HSE06.", "The values leave out spin–orbit coupling.", "The remaining notes are on the crystal's structure and ground state.", "A real form can lie above another if it is made at high pressure or temperature. DFT can also misrank two forms, as r²SCAN puts rutile above anatase, and hcp Co above bcc.", "The gap of a halide in r²SCAN is typically 25 to 35% too narrow, by our tests."], "structure": {"cell": {"a": 11.754, "b": 9.912, "c": 7.68, "beta": 126.14}, "sites": [["Hf", "4e", 0, 0.2142, 0.25], ["Hf", "8f", 0.2054, 0.4287, 0.8333], ["F", "4c", 0.25, 0.25, 0], ["F", "4e", 0, 0.6072, 0.25], ["F", "8f", 0.1094, 0.2921, 0.5751], ["F", "8f", 0.1171, 0.0536, 0.4555], ["F", "8f", 0.1183, 0.3796, 0.2826], ["F", "8f", 0.1233, 0.1535, 0.1504], ["F", "8f", 0.212, 0.4706, 0.1063]], "relaxed_in": "r²SCAN", "starting_structure": "a measured one from the Crystallography Open Database"}, "values": {"electronic_permittivity": 2.49, "refractive_index": 1.58, "principal_refractive_indices": [1.55, 1.587, 1.595], "birefringence": 0.045, "reflectance_below_the_gap": 0.05, "electronic_polarisability_Å3_per_formula_unit": 4.77, "electronic_permittivity_tensor": [[2.5, 0, -0.07], [0, 2.52, 0], [-0.07, 0, 2.45]], "born_charges_e": [{"site": "Hf1", "mean": 5.19, "tensor": [[5.12, 0, -0.08], [0, 5.49, 0], [0.04, 0, 4.95]]}, {"site": "Hf2", "mean": 5.21, "tensor": [[5.31, -0.21, -0.38], [-0.21, 5.26, 0.18], [-0.44, 0.15, 5.07]]}, {"site": "F1", "mean": -1.37, "tensor": [[-0.67, -0.15, 0.12], [-0.18, -2.23, 0.93], [0.17, 0.95, -1.19]]}, {"site": "F2", "mean": -1.27, "tensor": [[-2.35, 0, -0.36], [0, -0.68, 0], [-0.4, 0, -0.79]]}, {"site": "F3", "mean": -1.28, "tensor": [[-0.69, 0.07, 0.07], [0.08, -1.18, -0.76], [0.1, -0.79, -1.98]]}, {"site": "F4", "mean": -1.32, "tensor": [[-0.97, 0.49, -0.46], [0.45, -1.58, 0.82], [-0.44, 0.86, -1.4]]}, {"site": "F5", "mean": -1.28, "tensor": [[-1.13, -0.8, -0.1], [-0.72, -1.99, -0.15], [-0.12, -0.2, -0.71]]}, {"site": "F6", "mean": -1.32, "tensor": [[-2.32, 0.62, 0.26], [0.7, -0.91, -0.1], [0.17, -0.05, -0.72]]}, {"site": "F7", "mean": -1.29, "tensor": [[-1.25, 0.35, 0.77], [0.31, -0.89, -0.42], [0.82, -0.5, -1.74]]}]}, "measured": ["Measured: size of the birefringence 0.04 (at 589 nm)."], "ground_state": {"method": "r²SCAN", "program": "dft", "energy_above_hull_meV_per_atom": 6, "magnetic_order": "none"}, "notes_on_the_results": {"notes": ["The remaining notes are on the crystal's structure and ground state.", "The crystal lies 6 meV per atom above another structure of this formula, one built by analogy with a form of ZrF₄, in space group P4_2/m."]}, "run_times": {"this_property": ["HSE06 single point (30 atoms, 2×2×2 k-mesh): 17 s on 16 vCPUs (AMD EPYC).", "HSE06 DFPT permittivity and Born charges with their ground state (30 atoms, 2×2×2 k-mesh, further k-points of its own for the field's response): 80 s on 16 vCPUs (AMD EPYC).", "Together these used 26 vCPU-minutes."]}}